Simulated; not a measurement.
{"formula": "KHIBr", "space_group": "Pm", "property": "refractive index and optical absorption", "method": {"name": "r²SCAN with spin–orbit coupling, by independent particles, with the shift that would give HSE06's gap without the coupling, and without excitons, local fields or phonons", "program": "dft", "known_error": "In our tests it missed 15 measured gaps of compounds of Tl, Pb or Bi by 0.4 eV on average, mostly too low, and eight refractive indices were 4% too high."}, "notes": ["Each transition is smeared by 0.1 eV, which limits how well an onset is placed.", "Local fields would lower the index and the absorption most for light polarised perpendicular to its layers. In our tests on four layered semiconductors, that index less the one within the layers was 0.2 to 0.6 too high, so a large birefringence may be half the real one, and a small one many times too small or of the wrong sign.", "The onsets rest on HSE06's gap, which is too narrow in such halides, and leave out excitons, which lower a real edge and so take back part of that error. In our tests on five, that gap lay from 1.5 eV under the measured edge of absorption to 0.3 above it.", "The remaining notes are on the crystal's structure and ground state.", "The gap of a halide in r²SCAN+rVV10 is typically 25 to 35% too narrow, by our tests.", "With spin–orbit coupling a gap in r²SCAN+rVV10 is usually too narrow, so it needn't be nearer the real one than the gap without."], "structure": {"cell": {"a": 4.746, "b": 4.624, "c": 6.78, "beta": 100.58}, "sites": [["K", "1a", 0, 0, 0], ["H", "1b", 0.1522, 0.5, 0.5383], ["I", "1b", 0.4515, 0.5, 0.8335], ["Br", "1b", 0.925, 0.5, 0.3499]], "relaxed_in": "r²SCAN+rVV10", "starting_structure": "a calculated one from the Alexandria database"}, "values": {"refractive_index_at_long_wavelengths": 1.7, "electronic_permittivity": 2.88, "refractive_index_at_589_nm": 1.74, "refractive_index_at_589_nm_by_polarisation": {"at 31° from a": 1.62, "along b": 1.63, "at 41° from c": 1.96}, "birefringence_at_long_wavelengths": 0.295, "birefringence_at_589_nm": 0.341, "abbe_number": 23, "onset_of_direct_absorption_at_1_per_μm_eV": 4.72, "onset_above_band_gap_eV": 0.09, "onset_of_direct_absorption_at_10_per_μm_eV": 4.99, "direct_absorption_at_589_nm_per_μm": 0, "efficiency_of_an_ideal_solar_cell_0.5_μm_thick_by_direct_absorption_percent": 0.0}, "ground_state": {"method": "r²SCAN+rVV10", "program": "dft", "energy_above_hull_meV_per_atom": 65, "magnetic_order": "none"}, "notes_on_the_results": {"notes": ["Every transition is moved up by 0.42 eV, which without the coupling would make the least direct gap 4.94 eV, as in HSE06. The coupling narrows r²SCAN's least direct gap by 0.27 eV, to 4.25 eV, which the shift makes 4.67 eV. It narrows r²SCAN's band gap by 0.19 eV, and the same change turns the 4.83 eV in HSE06 into 4.63 eV.", "Some polarisation reaches 1 per μm at 4.68 eV, and at 4.88 eV all of them do, a spread of 0.20 eV. The first polarisation lies at 44° from c and the last at 28° from a, 84° apart.", "Up to 12 eV, the mean ε₂, smoothed by 0.1 eV, has peaks of 3.9 at 5.4 eV and 3.7 at 8.1 eV.", "Without the coupling, by the same functional and shift, absorption would reach 1 per μm at 4.96 eV, which is 0.13 eV above its band gap of 4.83 eV; the spread between polarisations would be 0.23 eV; the index at 589 nm would be 1.74; the Abbe number would be 23.2; a film's efficiency would be 0.0%."]}, "run_times": {"this_property": ["r²SCAN single point, 2 runs (4 atoms): 6 s (60 k-points) and 11 s (280 k-points) on 4 vCPUs (Intel Xeon).", "r²SCAN single point with band energies, 2 runs (4 atoms, 60 k-points): 9 s (bands at 34 k-points) and 11 s (bands at 145 k-points) on 4 vCPUs (Intel Xeon).", "HSE06 single point with band energies (4 atoms, 40 k-points, bands at 5 k-points): 9 s on 16 vCPUs (Intel Xeon).", "r²SCAN+SOC single point with band energies (4 atoms, 60 k-points, with a search for the band edges over many further k-points): 6 s on 16 vCPUs (Intel Xeon).", "r²SCAN+SOC single point with independent-particle optics (4 atoms, 90 k-points, 5,760-point k-mesh for the optics, 86 bands): 4.4 min on 16 vCPUs (Intel Xeon).", "r²SCAN single point with independent-particle optics (4 atoms, 90 k-points, 5,760-point k-mesh for the optics, 43 bands): 62 s on 16 vCPUs (Intel Xeon).", "r²SCAN single point with independent-particle optics (4 atoms, 120 k-points, 60-point k-mesh for the optics, 43 bands, k·p interpolation between the k-points): 18 s on 4 vCPUs (Intel Xeon).", "Together these used 94 vCPU-minutes."]}}